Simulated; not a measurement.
{"formula": "Li2TaNbO6", "space_group": "R3", "property": "core-level shift in X-ray photoemission", "of": {"line": "Ta 4f", "reference": "tantalum, in space group 229"}, "method": {"name": "r²SCAN without spin–orbit coupling, with a core electron taken out of one atom in a supercell of 80 atoms, and the valence electrons relaxed (ΔSCF). Our own script subtracts the reference crystal's result", "program": "VASP 6.6.1, with our DFT code and pydefect 0.10.1 for a charged supercell's images", "known_error": "In our tests on 16 lines of oxides with a gap, 11 shifts were 0.4 to 1.5 eV above the measured ones, by 1.1 on average, and the others, which were Ti's and those of the narrow-gap Bi₂O₂Se, were up to 0.8 below them."}, "notes": ["The hole leaves the supercell charged. The screening part includes a correction of +0.46 eV for its periodic images, with the electrons' permittivity of 4.7 to 4.8 that our DFT code gives in r²SCAN.", "Counted from the valence band's top, as the known error's measurements of such crystals are too, a shift tells as much of that top as of the atom's charge. Counted from the Fermi level, as most spectra are, the line would lie higher by up to that top's real distance from the conduction band. The top is r²SCAN's, whose error differs between kinds of state, so a small shift between two crystals with unlike tops may be the functional's.", "A positive shift is a higher binding energy than the reference's. The initial-state part is from the level's depth in the ground state, and the screening part is positive where the hole is screened less well than in the reference. Satellites, vibrations and surfaces are left out.", "The level's depth is from the crystal's own cell, and the screening part from two runs of the supercell with the same settings, with the hole and without. There the hole's atom is a species of its own, and the others may have softer PAW files.", "The reference was calculated at its measured structure.", "The remaining notes are on the crystal's structure and ground state.", "In a wide-gap oxide of Ti, V, Nb, Ta, Mo or W, the gap in r²SCAN is typically 0 to 15% below the measured edge of absorption, by our tests."], "structure": {"cell": {"a": 5.136, "c": 13.84}, "sites": [["Li", "3a", 0, 0, 0], ["Li", "3a", 0, 0, 0.4965], ["Ta", "3a", 0, 0, 0.7152], ["Nb", "3a", 0, 0, 0.2159], ["O", "9b", 0.0456, 0.3437, 0.7814], ["O", "9b", 0.0466, 0.7029, 0.2817]], "relaxed_in": "r²SCAN", "starting_structure": "an ordered model of a disordered alloy, made by putting other elements into a structure from the Materials Project or the Crystallography Open Database and relaxing it with the learned potential PET-OMat"}, "values": {"binding_energy_from_the_valence_band_top_eV": 23.12, "binding_energy_shift_eV": 1.52, "initial_state_part_eV": -0.34, "screening_part_eV": 1.86, "counted_from": "the valence band's top", "reference_counted_from": "the Fermi level"}, "ground_state": {"method": "r²SCAN", "program": "our DFT code", "energy_above_hull_meV_per_atom": 2, "magnetic_order": "none"}, "run_times": {"this_property": ["Our DFT code, r²SCAN DFPT permittivity and Born charges with their ground state (10 atoms, 98 k-points, further k-points of its own for the field's response): 8 s on 16 vCPUs (AMD EPYC).", "pydefect, image-charge correction: 2 s on 4 vCPUs (Intel Xeon).", "Its runs, timed or not, include those on its reference."]}}